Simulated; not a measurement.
{"formula": "PbCrPuO6", "space_group": "P-31c", "property": "magnetic ground state among collinear orders", "method": {"name": "r²SCAN", "program": "dft", "known_error": "On compounds of Ce, Yb and the actinides in our tests, it told rightly whether a magnet has a net moment or is an antiferromagnet in 29 of 41, and gave moments to 30 of 43 that have no magnetic order."}, "notes": ["The moments are spins alone, and a site's is that within a sphere whose radius is about 0.4 of its atom's shortest bond.", "The values with spin–orbit coupling rest on a further run, with no atom moved and the spins started along c. All the others leave it out. A small change in an actinide's spin doesn't show that the coupling matters little.", "A partly filled 5f shell has several states in r²SCAN, and a calculation can end in one that is up to 0.1 eV per atom above the lowest, with another gap and another ranking of the magnetic orders.", "The moments on plutonium are the spins alone, without the orbital moment, which opposes the spin and is usually as large or larger. The real moments on plutonium, and their order, may be quite different, or they may vanish.", "r²SCAN puts the filled 5f levels of plutonium too high and the empty ones too low, so the real gap may be much wider than r²SCAN's, as it was by 1.5 to 2 eV in our tests of three dioxides.", "With spin–orbit coupling a gap in r²SCAN is usually too narrow, so it needn't be nearer the real one than the gap without."], "caution": "Some of these results are doubtful; see the notes after them.", "structure": {"cell": {"a": 5.27, "c": 10.756}, "sites": [["Pb", "2b", 0, 0, 0], ["Cr", "2c", "1/3", "2/3", 0.25], ["Pu", "2d", "2/3", "1/3", 0.25], ["O", "12i", 0.0095, 0.3738, 0.1494]], "relaxed_in": "r²SCAN", "starting_structure": "a calculated one from the Alexandria database"}, "values": {"magnetic_order": "ferromagnetic", "kind_of_order_is_decided_in_this_method": true, "net_moment_μB_per_formula_unit": 4.0, "magnetisation_T": 0.36, "site_moments_μB": {"Cr": 2.15, "Pu": 1.68, "O": -0.1}, "with_spin_orbit": {"sizes_of_spin_moments_μB": {"Cr": 2.16, "Pu": 1.49}, "net_spin_moment_μB_per_formula_unit": 3.91}, "without_it_on_the_same_k_points": {"sizes_of_spin_moments_μB": {"Cr": 2.15, "Pu": 1.68}, "net_spin_moment_μB_per_formula_unit": 4.0}, "list_of_orders": [{"order": "parallel spins", "energy_meV_per_magnetic_atom": 0}, {"order": "spins opposed in none of the Cr–Pu pairs at 3.04 Å, half at 5.38 Å and none at 6.09 Å", "energy_meV_per_magnetic_atom": 1.3}, {"order": "spins opposed in none of the Cr–Pu pairs at 3.04 Å, all at 5.38 Å and none at 6.09 Å", "energy_meV_per_magnetic_atom": 2.6}, {"order": "spins opposed in 1/3 of the Cr–Pu pairs at 3.04 Å, none at 5.38 Å and 2/3 at 6.09 Å", "energy_meV_per_magnetic_atom": 38}, {"order": "spins opposed in all of the Cr–Pu pairs at 3.04 Å, half at 5.38 Å and all at 6.09 Å (0.7 μB on Pu)", "energy_meV_per_magnetic_atom": 93}]}, "ground_state": {"method": "r²SCAN", "program": "dft", "energy_above_hull_meV_per_atom": 222}, "notes_on_the_results": {"notes": ["By their coarse meshes of k-points, the list's energies can be several meV off.", "This is the lowest state found from 16 collinear starts. The list's distances and energies, per Cr or Pu atom, are from rougher runs with fewer k-points, on the structure relaxed from parallel spins. With the full k-points, and relaxed only where that promised a gain, the best other state lies 1.3 meV per Cr or Pu atom higher. The list leaves out further states, from +38 up."]}}